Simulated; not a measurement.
{"formula": "Ag3Pd3GaO8", "space_group": "C2/m", "property": "orbital make-up of the electronic states", "method": {"name": "r²SCAN, with Löwdin's projections of the states", "program": "our DFT code", "known_error": "In our tests on 61 crystals, our DFT code and VASP agreed within 0.05 eV on a centre and 1 point on a share nine times in ten, but another choice of orbitals often changes a share by 10 to 60% of itself, and typically moves a centre by 0.1 eV, or by 0.3 for an early metal's d and 0.7 for a metal's p."}, "notes": ["Our DFT code projects the states on free atoms' orbitals, made orthogonal by Löwdin's method, and our own script averages over energy, so counts and shares are approximate.", "A shell's centre is the mean energy of the middle 80% of its filled states, over all its element's atoms, and its marks are the means around their 10% and 90% points. Its count includes its share of the bonds, so a formally empty shell has one too.", "What a shell has below the lowest energy that is counted, as in the 2s bands of N, O and F, is left out, so its count can be short.", "Energies are from the Fermi level, and states are counted down to −12 eV, or −17 for Ga 4s. A shell may have gaps between its marks, so its centre is a mean and needn't be a level. Weight in a distant band can pull a mark far out, and the centre too.", "Densities of states are of both spins, and are converged to about 5%, except beside narrow peaks and in dips. Those at the Fermi level are averaged over about 0.1 eV, so beside a steep edge they take in its tail.", "The rest of the states lies in shells that aren't named, such as most elements' outer s, or in no orbital, as between the atoms. Most metals' empty p shells aren't projected on, so their neighbours' counts and shares take in part of that weight.", "The remaining notes are on the crystal's structure and ground state.", "Without a U, r²SCAN can turn an insulating oxide or halide with moments into a metal.", "r²SCAN can give a metal moments that are too large, or that the real one lacks, and can choose the wrong order."], "caution": "The crystal's structure or ground state is in some doubt; see the notes after the results.", "structure": {"cell": {"a": 10.784, "b": 6.118, "c": 7.216, "beta": 119.88}, "sites": [["Ag", "2a", 0, 0, 0], ["Ag", "4e", 0.25, 0.25, 0], ["Pd", "2c", 0, 0, 0.5], ["Pd", "4f", 0.25, 0.25, 0.5], ["Ga", "2d", 0, 0.5, 0.5], ["O", "4i", 0.0992, 0, 0.3298], ["O", "4i", 0.3857, 0, 0.6435], ["O", "8j", 0.1296, 0.2486, 0.6682]], "relaxed_in": "r²SCAN", "starting_structure": "a calculated one from the Alexandria database"}, "values": {"filled_shells": {"Ag 4d": {"electrons_per_atom": 9.7, "centre_eV": -3.81, "lower_mark_eV": -5.4, "upper_mark_eV": -2.4}, "Pd 4d": {"electrons_per_atom": 8.1, "centre_eV": -4.02, "lower_mark_eV": -7.2, "upper_mark_eV": -1.5}, "Ga 4s": {"electrons_per_atom": 0.5, "centre_eV": -6.58, "lower_mark_eV": -8.3, "upper_mark_eV": -2.6}, "Ga 4p": {"electrons_per_atom": 0.7, "centre_eV": -5.4, "lower_mark_eV": -7.4, "upper_mark_eV": -2.0}, "O 2p": {"electrons_per_atom": 4.9, "centre_eV": -4.55, "lower_mark_eV": -7.3, "upper_mark_eV": -1.7}}, "states_at_the_fermi_level_per_eV_per_atom": 0.04, "mean_states_per_eV_per_atom_in_ranges_from_the_fermi_level": {"−1.5 to 0 eV": 0.28, "−0.3 to 0 eV": 0.17, "0 to 0.3 eV": 0.051, "0 to 1.5 eV": 0.36}, "shares_at_the_fermi_level_percent": {"O 2p": 44, "Pd 4d": 39, "Ag 4d": 5, "Ga 4p": 1, "the rest": 10}, "states_at_the_fermi_level_per_eV_per_atom_of_its_element": {"Ag 4d": 0.01, "Pd 4d": 0.079, "Ga 4s": 0.0, "Ga 4p": 0.009, "O 2p": 0.033}}, "ground_state": {"method": "r²SCAN", "program": "our DFT code", "energy_above_hull_meV_per_atom": 82, "magnetic_order": "antiferromagnetic", "kind_of_order_is_decided_in_this_method": false}, "notes_on_the_results": {"notes": ["Within 1.5 eV of the Fermi level the density of states, per eV and atom and averaged over about 0.1 eV, is highest (0.62) at +1.30 eV. Within 1.5 eV of the Fermi level it is lowest (0.009) at −0.75 eV.", "The remaining notes are on the crystal's structure and ground state.", "In its magnetic order, a distortion strains the crystal by up to 1.0% and shifts atoms by up to 0.09 Å, which is averaged out in the structure that is given."]}, "run_times": {"this_property": ["Our DFT code, r²SCAN single point with density of states (30 atoms, 120 k-points, 770-point k-mesh for the density of states, spin-polarised): 16 min on 16 vCPUs (AMD EPYC)."]}}